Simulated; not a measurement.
{"formula": "NiIrTe4", "space_group": "P2/m", "property": "plasma frequency and Fermi velocity", "method": {"name": "r²SCAN+rVV10", "program": "The DFT code and BoltzTraP2 26.3.1", "known_error": "In our tests on 28 metals, its plasma frequencies missed the measured ones by 13% in the median and were mostly too high, most of all in the magnets Fe and FeSn, at 1.7 and 2.6 times the measured."}, "notes": ["BoltzTraP2 interpolated the bands from 1062 irreducible k-points. The sums over the Fermi surface are at 300 K, without spin–orbit coupling. The plasma frequency is Drude's, unscreened. All electrons are taken to have one mean free path λ, which isn't calculated. Correlations that make electrons heavier are left out."], "values": {"plasma_frequency_eV": 3.65, "rms_fermi_velocity_1e5_m_per_s": 6.16, "resistivity_times_mean_free_path_1e-16_ohm_m2": 24.2, "lowest_plasma_frequency_eV": 2.64, "highest_plasma_frequency_eV": 4.16, "resistivity_times_mean_free_path_along_best_axis_1e-16_ohm_m2": 19.1, "resistivity_times_mean_free_path_along_worst_axis_1e-16_ohm_m2": 40.8}, "structure": {"cell": {"a": 5.341, "b": 3.94, "c": 6.745, "beta": 90.6}, "sites": [["Ni", "1a", 0, 0, 0], ["Ir", "1f", 0, 0.5, 0.5], ["Te", "2m", 0.2591, 0, 0.3386], ["Te", "2n", 0.235, 0.5, 0.845]], "relaxed_in": "r²SCAN+rVV10", "starting_structure": "a calculated one from the Alexandria database"}, "ground_state": {"method": "r²SCAN+rVV10", "program": "dft", "energy_above_hull_meV_per_atom": 5, "magnetic_order": "none"}, "notes_on_the_results": {"notes": ["The plasma frequency is 4.16 eV at 17° from [101], 3.97 along b and 2.64 at 21° from a, with a root mean square of 3.65. On their own k-mesh, these sums have 0.32 states per eV and atom at the Fermi level.", "The resistivity times λ is 19.1 × 10⁻¹⁶ Ω m² at 18° from [101], 21.1 along b and 40.8 at 20° from a, with a harmonic mean of 24.2."]}, "run_times": {"this_property": ["r²SCAN+rVV10 single point with band energies, 5 runs (6 atoms, 320 k-points): from 9 s (bands at 384 k-points) to 19 s (bands at 1,062 k-points) on 16 vCPUs (AMD EPYC), summing to 63 s.", "BoltzTraP2, band interpolation and Boltzmann transport, 3 runs (6 atoms, 6 bands): from 4 s (155 irreducible k-points) to 10 s (1,062 irreducible k-points) on 4 vCPUs, summing to 19 s.", "Together these used 18 vCPU-minutes."]}}